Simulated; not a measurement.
{"formula": "TaSi2", "space_group": "P6_422", "property": "surface energy and work function", "of": {"face": "(1 0 -1 0)", "termination": "half a plane of Ta, with 2 Si at 0.65 Å beneath it as cut"}, "method": {"name": "r²SCAN on a slab", "program": "dft", "known_error": "In our r²SCAN tests, work functions were 0.2 eV too low on average and up to 0.7 (37 faces of 16 crystals), and five elements' mean surface energies within 21% of measurement; compounds' are untested."}, "notes": ["The surface stress is rough: in our test on one face of a metal, it went from 0.8 to 1.9 N/m with the mesh and the thickness.", "The cut leaves half of one plane on each side, and a face that ends in a whole plane can have very different values.", "The cut breaks 28.7 Ta–Si (2.60 to 2.83 Å), 22.3 Si–Si (2.55 to 2.83 Å) and 6.4 Ta–Ta (3.24 Å) bonds per nm², for the two new faces together.", "The slab is bare and stoichiometric. A learned potential (PET-OMat) chose its cut and starting positions, from which r²SCAN relaxed it. A reconstruction may have been missed, and no other thickness was tried.", "The values leave out spin–orbit coupling."], "values": {"surface_energy_J_per_m2": 2.4, "work_function_eV": 4.02, "tensile_surface_stress_averaged_over_directions_N_per_m": 1.0, "outer_atoms_move_out_from_slab_middle_A": {"Ta": -0.3}}, "measured": ["Measured on TaSi2 (P6222): work function 4.71 eV (298 K).", "Measured on TaSi2 (P6422): work function 4.75 eV."], "structure": {"cell": {"a": 4.78, "c": 6.555}, "sites": [["Ta", "3c", 0.5, 0, 0], ["Si", "6i", 0.1583, 0.3166, 0]], "relaxed_in": "r²SCAN", "starting_structure": "a measured one from the Crystallography Open Database", "slab": {"atoms": 54, "thickness_A": 12.4, "surface_cell": {"a": 4.78, "b": 13.11, "gamma": 90.0}}}, "ground_state": {"method": "r²SCAN", "program": "dft", "energy_above_hull_meV_per_atom": 0, "magnetic_order": "none"}, "notes_on_the_results": {"notes": ["Another cut of this face gives 2.42 J/m², as the mean of its two sides.", "Another cut of this face gives 2.29 J/m², as the mean of its two sides."]}, "run_times": {"this_property": ["The learned potential PET-OMat, first guess at the structure, which DFT may not use (9 atoms): 9 s on 4 vCPUs (Intel Xeon).", "The learned potential PET-OMat, screening and relaxations of candidate slabs, 4 runs (at most 112 atoms): from 24 s (1 face) to 4.0 min (14 faces) on 16 vCPUs, summing to 5.9 min.", "r²SCAN relaxation in a fixed cell, 6 runs (cell with vacuum): from 61 s (18 atoms, 64 k-points, 8 steps) to 10 min (54 atoms, 24 k-points, 7 steps) on 16 vCPUs (AMD EPYC), summing to 24 min.", "r²SCAN single point, 7 runs: from 17 s (18 atoms, 144 k-points, cell with vacuum) to 93 s (27 atoms, 84 k-points, cell with vacuum) on 16 vCPUs, summing to 5.6 min.", "r²SCAN single point, 3 runs (9 atoms): from 17 s (1,440 k-points) to 77 s (1,596 k-points) on 4 vCPUs (AMD EPYC), summing to 2.4 min.", "Together these used 9.6 vCPU-hours.", "These runs were for 6 cuts of its faces together."]}}